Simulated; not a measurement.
{"formula": "Sr3CaSe4", "space_group": "Cmmm", "property": "dielectric response", "method": {"name": "r²SCAN perturbation theory for the field, and r²SCAN+rVV10 finite displacements for the vibrations, at 0 K", "program": "dft", "known_error": "In our tests against measurements, in r²SCAN, electronic permittivities of main-group and closed-shell compounds were typically 4% too high (65 crystals), and static ones under 20 were 4% off (85, mostly measured at room temperature)."}, "notes": ["The indices and the reflectance, at normal incidence, hold well below the gap and above the vibrations, and the polarisability is by Clausius and Mossotti's relation. A single permittivity is a mean over directions, and the single index and the reflectance follow from the mean electronic permittivity. The principal indices are listed lowest first, and the birefringence is their spread.", "Tensors have x along a and y in the plane of a and b, and a Born tensor is that of the atom at its site's listed position, with a row for each direction of the field. An element's sites are numbered in the structure's order.", "The listed frequencies are harmonic, at Γ and transverse, with each degenerate set given once. Stability away from Γ wasn't calculated.", "The remaining notes are on the crystal's structure and ground state.", "The gap in r²SCAN+rVV10 is typically 20 to 30% too narrow, by our tests."], "values": {"static_permittivity": 10.5, "electronic_permittivity": 4.82, "ionic_permittivity": 5.73, "refractive_index": 2.2, "principal_refractive_indices": [2.195, 2.195, 2.195], "birefringence": 0.001, "reflectance_below_the_gap": 0.14, "electronic_polarisability_Å3_per_formula_unit": 31.3, "static_permittivity_tensor": [[10.5, 0, 0], [0, 10.6, 0], [0, 0, 10.5]], "electronic_permittivity_tensor": [[4.82, 0, 0], [0, 4.82, 0], [0, 0, 4.82]], "born_charges_e": [{"site": "Sr1", "mean": 2.38, "tensor": [[2.43, 0, 0], [0, 2.39, 0], [0, 0, 2.32]]}, {"site": "Sr2", "mean": 2.33, "tensor": [[2.33, -0.07, 0], [-0.07, 2.32, 0], [0, 0, 2.33]]}, {"site": "Ca", "mean": 2.35, "tensor": [[2.29, 0, 0], [0, 2.35, 0], [0, 0, 2.4]]}, {"site": "Se1", "mean": -2.35, "tensor": [[-2.37, 0, 0], [0, -2.3, 0], [0, 0, -2.37]]}, {"site": "Se2", "mean": -2.34, "tensor": [[-2.32, 0, 0], [0, -2.39, 0], [0, 0, -2.32]]}], "infrared_active_frequencies_cm-1": [71, 72, 106, 112, 114, 118, 143, 148, 153, 157, 157, 165, 193, 204], "permittivity_that_each_adds": [0.02, 0.02, 0.0, 0.08, 0.2, 0.29, 1.24, 1.31, 1.48, 0.46, 0.21, 0.21, 0.11, 0.11], "other_optical_frequencies_cm-1": [108, 109, 111, 129, 130, 148, 159], "highest_polar_longitudinal_frequency_cm-1": 230}, "structure": {"cell": {"a": 8.717, "b": 12.323, "c": 4.357}, "sites": [["Sr", "2a", 0, 0, 0], ["Sr", "4f", 0.25, 0.25, 0.5], ["Ca", "2b", 0.5, 0, 0], ["Se", "4h", 0.2585, 0, 0.5], ["Se", "4i", 0, 0.2544, 0]], "relaxed_in": "r²SCAN+rVV10", "starting_structure": "a calculated one from the Alexandria database"}, "ground_state": {"method": "r²SCAN+rVV10", "program": "dft", "energy_above_hull_meV_per_atom": 12, "magnetic_order": "none"}, "notes_on_the_results": {"notes": ["Of the 5.73 that the ions add to the mean permittivity, 1.48 comes from the vibration at 153 cm⁻¹ (kinetic energy 60% Ca and 31% Se), 1.31 from that at 148 cm⁻¹ (45% Sr, 28% Se and 27% Ca) and 1.24 from that at 143 cm⁻¹ (50% Sr, 36% Se and 13% Ca). The lowest vibration that adds 0.1 or more is at 114 cm⁻¹ (60% Sr, 24% Ca and 16% Se), and adds 0.20. The polar vibrations' mean frequency, weighted by what each adds and taken over inverse squares, is 146 cm⁻¹.", "The lowest optical vibration's kinetic energy is 50% Se and 46% Sr, and the highest one's 68% Ca and 30% Sr.", "The structure's symmetry forbids piezoelectricity."]}, "run_times": {"this_property": ["r²SCAN+rVV10 finite-difference Γ-point phonons with their ground state (8 atoms, 54 k-points): 30 s on 16 vCPUs (AMD EPYC).", "r²SCAN DFPT permittivity and Born charges with their ground state (8 atoms, 54 k-points, further k-points of its own for the field's response): 12 s on 16 vCPUs (AMD EPYC).", "Together these used 11 vCPU-minutes."]}}